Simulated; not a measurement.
{"series": "Core levels after a step on amorphous InGaZnO₄ with 6.9 OH per nm²: first a precursor of Zr binds at O–H and loses NMe₂ as HNMe₂; and in this step the grafted group loses NMe₂ as HNMe₂ to another O–H", "what_changes": "the rest of the precursor", "about": "These values are gathered from the members' own records, and the series may have further members that aren't given here. A pair of members is compared in the methods that have both. The methods disagree on it if two put it in opposite orders, each by more than any stated margin, and it's otherwise too close to tell if one is within that margin. Signs are counted likewise. A percentage is null where the mean size is within the margin. Agreement between methods doesn't show that they're right.", "quantities": [{"quantity": "Zr 3d5/2 binding energy from the clean face's vacuum level, in eV", "methods_and_checks": ["Plane-wave PAW DFT in VASP 6.6.1, as the difference of total energies with and without a core hole, corrected on a surface for the hole's periodic images. Each functional takes the same structure, which r²SCAN+rVV10 in our DFT code relaxed, mostly from a learned potential's proposal. Each element's binding energies are tied to one measured line, so the functionals' agreement on their size shows little, and it's their changes between members that test them. The runs have a frozen core, and on our test molecules r²SCAN's 2p shifts of Al, Si, P and S were on average 6 to 7% larger than all-electron PySCF's, by up to 0.6 eV, and some metals' were off by as large a share or more. A small shift whose initial- and final-state parts nearly cancel can be off by a larger one. A member with unlike atoms of an element gives the sort that its note names. Unless the quantity names an element, that atom can be of another element from one member to the next, as the one that binds comes first. Outside metals each face has its own zero, its vacuum level, so a change of binding energy between faces includes that of their potentials, and spectra wouldn't show it as it stands. Members can differ in their site and coverage, and their own records have the known errors."], "members": [{"member": "Zr(NMe₂)₄", "note": "3d5/2 of Zr in C4H12N2Zr, bonded to 2 N, and to 3 O of the surface; its own record has a doubt; its sort is unchecked against measurements", "r²SCAN": 185.33, "HSE06": 185.38, "PBEsol": 185.0}, {"member": "ZrCp(NMe₂)₃", "note": "3d5/2 of Zr in C7H11NZr, bonded to N and 5 C, and to 3 O of the surface; its sort is unchecked against measurements", "r²SCAN": 186.26, "HSE06": 186.27, "PBEsol": 185.9}], "agreement": {"margin": 0.1, "all methods": {"on_each_member's_sign": {"agree": 2, "disagree": 0}, "on_each_pair's_order": {"agree": 1, "disagree": 0}}, "HSE06 against r²SCAN": {"on_each_member's_sign": {"agree": 2, "disagree": 0}, "on_each_pair's_order": {"agree": 1, "disagree": 0}, "mean_difference": 0.03, "mean_absolute_difference_as_percent_of_the_mean_size": 0.0, "mean_absolute_difference_in_changes_between_members_as_percent_of_their_mean_size": 4.3}, "PBEsol against r²SCAN": {"on_each_member's_sign": {"agree": 2, "disagree": 0}, "on_each_pair's_order": {"agree": 1, "disagree": 0}, "mean_difference": -0.345, "mean_absolute_difference_as_percent_of_the_mean_size": 0.2, "mean_absolute_difference_in_changes_between_members_as_percent_of_their_mean_size": 3.2}}}, {"quantity": "N 1s binding energy from the clean face's vacuum level, in eV", "methods_and_checks": ["Plane-wave PAW DFT in VASP 6.6.1, as the difference of total energies with and without a core hole, corrected on a surface for the hole's periodic images. Each functional takes the same structure, which r²SCAN+rVV10 in our DFT code relaxed, mostly from a learned potential's proposal. Each element's binding energies are tied to one measured line, so the functionals' agreement on their size shows little, and it's their changes between members that test them. The runs have a frozen core, and on our test molecules r²SCAN's 2p shifts of Al, Si, P and S were on average 6 to 7% larger than all-electron PySCF's, by up to 0.6 eV, and some metals' were off by as large a share or more. A small shift whose initial- and final-state parts nearly cancel can be off by a larger one. A member with unlike atoms of an element gives the sort that its note names. Unless the quantity names an element, that atom can be of another element from one member to the next, as the one that binds comes first. Outside metals each face has its own zero, its vacuum level, so a change of binding energy between faces includes that of their potentials, and spectra wouldn't show it as it stands. Members can differ in their site and coverage, and their own records have the known errors."], "members": [{"member": "Zr(NMe₂)₄", "note": "1s of N in C4H12N2Zr, bonded to 2 C and Zr, and to Ga of the surface; its own record has a doubt; its sort is unchecked against measurements", "r²SCAN": 403.15, "HSE06": 403.27, "PBEsol": 403.27}, {"member": "ZrCp(NMe₂)₃", "note": "1s of N in C7H11NZr, bonded to 2 C and Zr, and to Ga of the surface; its sort is unchecked against measurements", "r²SCAN": 403.97, "HSE06": 404.12, "PBEsol": 404.06}], "agreement": {"margin": 0.1, "all methods": {"on_each_member's_sign": {"agree": 2, "disagree": 0}, "on_each_pair's_order": {"agree": 1, "disagree": 0}}, "HSE06 against r²SCAN": {"on_each_member's_sign": {"agree": 2, "disagree": 0}, "on_each_pair's_order": {"agree": 1, "disagree": 0}, "mean_difference": 0.135, "mean_absolute_difference_as_percent_of_the_mean_size": 0.0, "mean_absolute_difference_in_changes_between_members_as_percent_of_their_mean_size": 3.7}, "PBEsol against r²SCAN": {"on_each_member's_sign": {"agree": 2, "disagree": 0}, "on_each_pair's_order": {"agree": 1, "disagree": 0}, "mean_difference": 0.105, "mean_absolute_difference_as_percent_of_the_mean_size": 0.0, "mean_absolute_difference_in_changes_between_members_as_percent_of_their_mean_size": 3.7}}}, {"quantity": "C 1s binding energy from the clean face's vacuum level, in eV", "methods_and_checks": ["Plane-wave PAW DFT in VASP 6.6.1, as the difference of total energies with and without a core hole, corrected on a surface for the hole's periodic images. Each functional takes the same structure, which r²SCAN+rVV10 in our DFT code relaxed, mostly from a learned potential's proposal. Each element's binding energies are tied to one measured line, so the functionals' agreement on their size shows little, and it's their changes between members that test them. The runs have a frozen core, and on our test molecules r²SCAN's 2p shifts of Al, Si, P and S were on average 6 to 7% larger than all-electron PySCF's, by up to 0.6 eV, and some metals' were off by as large a share or more. A small shift whose initial- and final-state parts nearly cancel can be off by a larger one. A member with unlike atoms of an element gives the sort that its note names. Unless the quantity names an element, that atom can be of another element from one member to the next, as the one that binds comes first. Outside metals each face has its own zero, its vacuum level, so a change of binding energy between faces includes that of their potentials, and spectra wouldn't show it as it stands. Members can differ in their site and coverage, and their own records have the known errors."], "members": [{"member": "Zr(NMe₂)₄", "note": "1s of C in C4H12N2Zr, bonded to 3 H and N; its own record has a doubt; its sort is unchecked against measurements", "r²SCAN": 290.08, "HSE06": 290.13, "PBEsol": 290.01}, {"member": "ZrCp(NMe₂)₃", "note": "1s of C in C7H11NZr, bonded to 3 H and N; its sort is unchecked against measurements", "r²SCAN": 290.81, "HSE06": 290.92, "PBEsol": 290.68}], "agreement": {"margin": 0.1, "all methods": {"on_each_member's_sign": {"agree": 2, "disagree": 0}, "on_each_pair's_order": {"agree": 1, "disagree": 0}}, "HSE06 against r²SCAN": {"on_each_member's_sign": {"agree": 2, "disagree": 0}, "on_each_pair's_order": {"agree": 1, "disagree": 0}, "mean_difference": 0.08, "mean_absolute_difference_as_percent_of_the_mean_size": 0.0, "mean_absolute_difference_in_changes_between_members_as_percent_of_their_mean_size": 8.2}, "PBEsol against r²SCAN": {"on_each_member's_sign": {"agree": 2, "disagree": 0}, "on_each_pair's_order": {"agree": 1, "disagree": 0}, "mean_difference": -0.1, "mean_absolute_difference_as_percent_of_the_mean_size": 0.0, "mean_absolute_difference_in_changes_between_members_as_percent_of_their_mean_size": 8.2}}}, {"quantity": "shift from the substrate's own line, of a surface atom that the species has changed, in eV", "methods_and_checks": ["Plane-wave PAW DFT in VASP 6.6.1, as the difference of total energies with and without a core hole, corrected on a surface for the hole's periodic images. Each functional takes the same structure, which r²SCAN+rVV10 in our DFT code relaxed, mostly from a learned potential's proposal. Each element's binding energies are tied to one measured line, so the functionals' agreement on their size shows little, and it's their changes between members that test them. The runs have a frozen core, and on our test molecules r²SCAN's 2p shifts of Al, Si, P and S were on average 6 to 7% larger than all-electron PySCF's, by up to 0.6 eV, and some metals' were off by as large a share or more. A small shift whose initial- and final-state parts nearly cancel can be off by a larger one. A member with unlike atoms of an element gives the sort that its note names. Unless the quantity names an element, that atom can be of another element from one member to the next, as the one that binds comes first. Outside metals each face has its own zero, its vacuum level, so a change of binding energy between faces includes that of their potentials, and spectra wouldn't show it as it stands. Members can differ in their site and coverage, and their own records have the known errors."], "members": [{"member": "Zr(NMe₂)₄", "note": "1s of surface O bonded to Ga, and to Zr of the species; its own record has a doubt; its sort is unchecked against measurements", "r²SCAN": -0.22, "HSE06": -0.2, "PBEsol": -0.21}, {"member": "ZrCp(NMe₂)₃", "note": "1s of surface O bonded to Ga, and to Zr of the species; its sort is unchecked against measurements", "r²SCAN": -0.08, "HSE06": -0.1, "PBEsol": -0.06}], "agreement": {"margin": 0.1, "all methods": {"on_each_member's_sign": {"agree": 1, "disagree": 0, "too_close_to_tell": 1}, "on_each_pair's_order": {"agree": 0, "disagree": 0, "too_close_to_tell": 1}}, "HSE06 against r²SCAN": {"on_each_member's_sign": {"agree": 1, "disagree": 0, "too_close_to_tell": 1}, "on_each_pair's_order": {"agree": 0, "disagree": 0, "too_close_to_tell": 1}, "mean_difference": 0.0, "mean_absolute_difference_as_percent_of_the_mean_size": 13.3, "mean_absolute_difference_in_changes_between_members_as_percent_of_their_mean_size": 28.6}, "PBEsol against r²SCAN": {"on_each_member's_sign": {"agree": 1, "disagree": 0, "too_close_to_tell": 1}, "on_each_pair's_order": {"agree": 1, "disagree": 0}, "mean_difference": 0.015, "mean_absolute_difference_as_percent_of_the_mean_size": 10.0, "mean_absolute_difference_in_changes_between_members_as_percent_of_their_mean_size": 7.1}}}]}